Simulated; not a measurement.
{"series": "direct exchange between the top two layers, as the top layers change (dopant: Ga; crystal: Si; face: (001)-2×1; cover: none)", "what_changes": "the top layers", "about": "These values are gathered from the members' own records, and the series may have further members that aren't given here. A pair of members is compared in the methods that have both. The methods disagree on it if two put it in opposite orders, each by more than any stated margin, and it's otherwise too close to tell if one is within that margin. Signs are counted likewise. A percentage is null where the mean size is within the margin. Agreement between methods doesn't show that they're right.", "quantities": [{"quantity": "the barrier from the lowest earlier minimum on the surface to the saddle, in eV", "methods_and_checks": ["Plane-wave PAW DFT on slabs in the DFT code, with no zero-point terms. A learned potential proposed the structures, r²SCAN+rVV10 converged them, and any other method is a single point on those. This sort of step hasn't been checked against measurements. Where 17 of our saddles' energies from the gas were set against experiments, mostly for small molecules on silicon and metals, r²SCAN+rVV10 was off by 0.38 eV on average (70% of their mean size), and too low in 16. On the same structures the error was 0.30 eV (55%) in rev-vdW-DF2, 0.28 eV (51%) in RPBE. RPBE has no dispersion term, so can put a state that dispersion binds, as it does a large adsorbed molecule, far too high. The methods' agreement is therefore also counted without it."], "members": [{"member": "the crystal's own", "note": "Its own record lists a doubt. In one of its states a bare dimer is flat, and the methods disagree on what that costs.", "r²SCAN+rVV10": 1.3, "HSE06-D3(BJ)": 1.46, "rev-vdW-DF2": 1.03, "RPBE": 0.93}, {"member": "with its top layer of Ge", "r²SCAN+rVV10": 1.04, "HSE06-D3(BJ)": 1.09, "rev-vdW-DF2": 0.71, "RPBE": 0.67}], "agreement": {"margin": 0.03, "all methods but RPBE": {"on_each_member's_sign": {"agree": 2, "disagree": 0}, "on_each_pair's_order": {"agree": 1, "disagree": 0}}, "all methods": {"on_each_member's_sign": {"agree": 2, "disagree": 0}, "on_each_pair's_order": {"agree": 1, "disagree": 0}}, "HSE06-D3(BJ) against r²SCAN+rVV10": {"on_each_member's_sign": {"agree": 2, "disagree": 0}, "on_each_pair's_order": {"agree": 1, "disagree": 0}, "mean_difference": 0.105, "mean_absolute_difference_as_percent_of_the_mean_size": 9.0, "mean_absolute_difference_in_changes_between_members_as_percent_of_their_mean_size": 42.3}, "rev-vdW-DF2 against r²SCAN+rVV10": {"on_each_member's_sign": {"agree": 2, "disagree": 0}, "on_each_pair's_order": {"agree": 1, "disagree": 0}, "mean_difference": -0.3, "mean_absolute_difference_as_percent_of_the_mean_size": 25.6, "mean_absolute_difference_in_changes_between_members_as_percent_of_their_mean_size": 23.1}, "RPBE against r²SCAN+rVV10": {"on_each_member's_sign": {"agree": 2, "disagree": 0}, "on_each_pair's_order": {"agree": 1, "disagree": 0}, "mean_difference": -0.37, "mean_absolute_difference_as_percent_of_the_mean_size": 31.6, "mean_absolute_difference_in_changes_between_members_as_percent_of_their_mean_size": 0.0}}}, {"quantity": "the largest rise on the whole way from the reactants to the products, any desorption included, in eV", "methods_and_checks": ["Plane-wave PAW DFT on slabs in the DFT code, with no zero-point terms. A learned potential proposed the structures, r²SCAN+rVV10 converged them, and any other method is a single point on those. This sort of step hasn't been checked against measurements. Where 17 of our saddles' energies from the gas were set against experiments, mostly for small molecules on silicon and metals, r²SCAN+rVV10 was off by 0.38 eV on average (70% of their mean size), and too low in 16. On the same structures the error was 0.30 eV (55%) in rev-vdW-DF2, 0.28 eV (51%) in RPBE. RPBE has no dispersion term, so can put a state that dispersion binds, as it does a large adsorbed molecule, far too high. The methods' agreement is therefore also counted without it."], "members": [{"member": "the crystal's own", "note": "Its own record lists a doubt. In one of its states a bare dimer is flat, and the methods disagree on what that costs.", "r²SCAN+rVV10": 1.3, "HSE06-D3(BJ)": 1.46, "rev-vdW-DF2": 1.03, "RPBE": 0.93}, {"member": "with its top layer of Ge", "r²SCAN+rVV10": 1.04, "HSE06-D3(BJ)": 1.09, "rev-vdW-DF2": 0.71, "RPBE": 0.67}], "agreement": {"margin": 0.03, "all methods but RPBE": {"on_each_member's_sign": {"agree": 2, "disagree": 0}, "on_each_pair's_order": {"agree": 1, "disagree": 0}}, "all methods": {"on_each_member's_sign": {"agree": 2, "disagree": 0}, "on_each_pair's_order": {"agree": 1, "disagree": 0}}, "HSE06-D3(BJ) against r²SCAN+rVV10": {"on_each_member's_sign": {"agree": 2, "disagree": 0}, "on_each_pair's_order": {"agree": 1, "disagree": 0}, "mean_difference": 0.105, "mean_absolute_difference_as_percent_of_the_mean_size": 9.0, "mean_absolute_difference_in_changes_between_members_as_percent_of_their_mean_size": 42.3}, "rev-vdW-DF2 against r²SCAN+rVV10": {"on_each_member's_sign": {"agree": 2, "disagree": 0}, "on_each_pair's_order": {"agree": 1, "disagree": 0}, "mean_difference": -0.3, "mean_absolute_difference_as_percent_of_the_mean_size": 25.6, "mean_absolute_difference_in_changes_between_members_as_percent_of_their_mean_size": 23.1}, "RPBE against r²SCAN+rVV10": {"on_each_member's_sign": {"agree": 2, "disagree": 0}, "on_each_pair's_order": {"agree": 1, "disagree": 0}, "mean_difference": -0.37, "mean_absolute_difference_as_percent_of_the_mean_size": 31.6, "mean_absolute_difference_in_changes_between_members_as_percent_of_their_mean_size": 0.0}}}, {"quantity": "the reaction energy, in eV", "methods_and_checks": ["Plane-wave PAW DFT on slabs in the DFT code, with no zero-point terms. A learned potential proposed the structures, r²SCAN+rVV10 converged them, and any other method is a single point on those. This sort of step hasn't been checked against measurements. Where 17 of our saddles' energies from the gas were set against experiments, mostly for small molecules on silicon and metals, r²SCAN+rVV10 was off by 0.38 eV on average (70% of their mean size), and too low in 16. On the same structures the error was 0.30 eV (55%) in rev-vdW-DF2, 0.28 eV (51%) in RPBE. RPBE has no dispersion term, so can put a state that dispersion binds, as it does a large adsorbed molecule, far too high. The methods' agreement is therefore also counted without it."], "members": [{"member": "the crystal's own", "note": "Its own record lists a doubt. In one of its states a bare dimer is flat, and the methods disagree on what that costs.", "r²SCAN+rVV10": -0.66, "HSE06-D3(BJ)": -0.65, "rev-vdW-DF2": -0.6, "RPBE": -0.64}, {"member": "with its top layer of Ge", "note": "In rev-vdW-DF2 and RPBE another of its products lies lower.", "r²SCAN+rVV10": -0.5, "HSE06-D3(BJ)": -0.5, "rev-vdW-DF2": -0.43, "RPBE": -0.46}], "agreement": {"margin": 0.03, "all methods but RPBE": {"on_each_member's_sign": {"agree": 2, "disagree": 0}, "on_each_pair's_order": {"agree": 1, "disagree": 0}}, "all methods": {"on_each_member's_sign": {"agree": 2, "disagree": 0}, "on_each_pair's_order": {"agree": 1, "disagree": 0}}, "HSE06-D3(BJ) against r²SCAN+rVV10": {"on_each_member's_sign": {"agree": 2, "disagree": 0}, "on_each_pair's_order": {"agree": 1, "disagree": 0}, "mean_difference": 0.005, "mean_absolute_difference_as_percent_of_the_mean_size": 0.9, "mean_absolute_difference_in_changes_between_members_as_percent_of_their_mean_size": 6.3}, "rev-vdW-DF2 against r²SCAN+rVV10": {"on_each_member's_sign": {"agree": 2, "disagree": 0}, "on_each_pair's_order": {"agree": 1, "disagree": 0}, "mean_difference": 0.065, "mean_absolute_difference_as_percent_of_the_mean_size": 11.2, "mean_absolute_difference_in_changes_between_members_as_percent_of_their_mean_size": 6.2}, "RPBE against r²SCAN+rVV10": {"on_each_member's_sign": {"agree": 2, "disagree": 0}, "on_each_pair's_order": {"agree": 1, "disagree": 0}, "mean_difference": 0.03, "mean_absolute_difference_as_percent_of_the_mean_size": 5.2, "mean_absolute_difference_in_changes_between_members_as_percent_of_their_mean_size": 12.5}}}]}